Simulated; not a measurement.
{"material": "amorphous SnO₂", "defect": "As in place of Sn", "method": "These results are calculated by density functional theory, in the hybrid HSE06 unless a key names another functional. The film is modelled by 6 periodic cells, with no surface, which were chosen from 8 for a low energy and a wide gap. First the learned potential PET-MAD-S 1.6 quenched them from the melt at about 60 K/ps, with springs to keep hot anions from pairing. r²SCAN then aged each by keeping whichever of over 100 local disturbances lowered it, and r²SCAN+rVV10 relaxed it to zero stress. Plain r²SCAN then relaxed its atoms once more. Each site is a random Sn atom of a cell. The film only relaxes about the defect, and isn't melted or annealed with it, so an impurity that was there during growth may be bonded otherwise. Our plane-wave PAW DFT code relaxed each charge at fixed volume and spin, first in r²SCAN (500 eV) from distorted starts and from the neighbouring charges' structures, and then in HSE06 (450 eV) from the best of those, at the k-point (¼, ¼, ¼), with Γ too for the band edges. Spin–orbit coupling and zero-point motion are left out. Charged cells have Kumagai and Oba's correction, and vertical levels that of Gake et al., both in our own code, with the film's dielectric constants from perturbation theory in r²SCAN, at Γ in one to three of its cells.", "known_error": "In our tests, mostly on vacancies, H and main-group guests in oxides and nitrides, a site's thermodynamic level in HSE06 moved by 0.05 eV in VASP at the same structures (root mean square), by 0.2 in a cell four times as large, and by 0.2 with 60% more starts, which moved a mean of six sites by 0.1. Most hardly moved, and a few by 1 eV or more. Those starts moved HSE06's vertical levels by 0.4 eV, and formation energies in both HSE06 and r²SCAN by 0.2, apart from two sites in Si₃N₄. Where we compared them, HSE06's gaps of such cells lay from about 1.5 eV under measured ones (SiO₂ and AlN) to about 1 over (Nb₂O₅), so whether a level near an edge is in a real film's gap isn't settled.", "check_against_measurements": "In HSE06, eleven vertical levels in amorphous oxides were 0.9 eV from measured absorption, photoemission and detrapping energies (root mean square), which misses our bar of 0.6, though an absorption also has the attraction that these leave out. The error in a change was 1.2 eV, against 2.1 for predicting none. HSE06's thermodynamic levels in two silicate glasses failed against redox potentials in melts: under 80% of pairs were in order, and changes were worse than predicting none. A melt compensates each charge and these cells don't, and the errors follow the defect's charge, by about 1 eV for each unit.", "definitions": "A level is the Fermi level at which two relaxed charges are equal in energy, whatever barrier lies between them. A vertical level keeps the atoms of its first charge, and has no attraction between electron and hole. Each method's edges are its own highest filled and lowest empty levels of the same cell with nothing added. They can be tail states, and they and the film's own traps can lie on the miscoordinated atoms that a fast quench leaves. U is the level at which a charge gains an electron less that at which it loses one. It is given only at sites where every carrier is on or beside the defect, and the spin on the As changes in both steps with no bond between anions made or broken, so its mean needn't be the difference of the mean levels. A carrier counts as spread if under about half of it lies in a sphere of 15 atoms' volume. So small a cell can't hold a shallow, hydrogen-like state. A state with no unpaired electron is spin-restricted. Each method has its own state of each charge, which is the lowest that it found, except that one with a spread carrier has to be 0.7 eV lower to count, and one with a carrier trapped elsewhere 0.5 eV. Charges that weren't tried can be lower, as the film itself can trap further carriers. A bond is any contact within 0.45 Å of the covalent radii's sum that no third atom bridges at over 80°. Formation energies have the Fermi level at the method's own valence edge, and exchange atoms with black As and grey Sn. They leave out what the glass itself gained, where undoing the defect shows a gain. If the As held all the change, its formal valence would be the charge plus 4. An atom's spin or share is that in its Voronoi cell.", "charges_tried": ["+1", "0", "−1"], "site": "2 of 6", "place_angstrom": [3.55, 2.18, -0.57], "bonds_of_the_Sn_that_was_there_in_r2scan": "O at 1.99, O at 2.04, O at 2.08, O at 2.23, O at 2.26, O at 2.26, O at 2.38 Å", "the_host_cells_atoms_by_number_of_bonds_in_r2scan": {"O": {"2": 4, "3": 56, "4": 10}, "Sn": {"5": 3, "6": 23, "7": 9}}, "structure_before_relaxing_made_from_the_r2scan_host": {"lattice_angstrom": [[10.684, 0.079, 0.091], [0.08, 10.885, -0.534], [0.09, -0.547, 10.943]], "positions_angstrom": {"O1": [8.54, 5.95, 9.54], "O2": [9.64, 9.65, 10.54], "O3": [2.0, 9.59, 6.61], "O4": [3.53, 5.63, 8.74], "O5": [5.87, 1.41, 10.62], "O6": [6.85, 0.11, 1.26], "O7": [3.87, 0.98, 1.04], "O8": [8.91, 6.04, 1.43], "O9": [4.25, 3.49, 10.02], "O10": [4.95, 7.93, 4.09], "O11": [1.84, 1.67, 6.07], "O12": [7.99, 8.51, 0.15], "O13": [8.83, 10.23, 6.67], "O14": [2.06, 0.23, 3.37], "O15": [10.3, 2.63, 3.07], "O16": [9.16, 7.64, 7.23], "O17": [1.13, 5.46, -0.35], "O18": [10.37, 3.08, 8.44], "O19": [6.33, 6.54, 7.89], "O20": [7.32, 1.77, 6.34], "O21": [7.61, 7.57, 5.33], "O22": [5.47, 6.43, 10.62], "O23": [8.42, 0.75, 9.79], "O24": [5.09, 8.65, 7.17], "O25": [8.56, 5.65, 3.9], "O26": [0.25, 7.4, 5.25], "O27": [2.28, 2.73, 3.47], "O28": [2.45, 8.67, 4.12], "O29": [8.01, 2.98, 4.08], "O30": [2.71, 10.86, 9.08], "O31": [10.23, 0.19, 2.75], "O32": [5.16, 9.18, 9.87], "O33": [7.83, -0.03, 3.62], "O34": [2.99, 7.88, 9.74], "O35": [8.17, 4.74, 6.55], "O36": [3.17, 7.04, 6.53], "O37": [9.96, 8.47, 2.33], "O38": [4.56, 3.54, 1.83], "O39": [2.04, 3.08, 0.85], "O40": [3.33, 5.92, 1.43], "O41": [6.21, 5.95, 1.94], "O42": [7.56, 8.81, 8.74], "O43": [4.84, 2.38, 5.44], "O44": [2.49, 4.12, 6.51], "O45": [5.7, 3.92, 7.39], "O46": [1.6, 10.46, 0.39], "O47": [0.34, 8.66, 8.39], "O48": [0.48, 5.07, 2.32], "O49": [5.03, 0.73, 3.43], "O50": [10.56, 10.27, 4.71], "O51": [9.55, 3.29, 11.33], "O52": [2.69, 5.81, 3.93], "O53": [1.7, 7.96, 1.78], "O54": [6.39, -0.06, 8.2], "O55": [0.21, 0.35, 8.24], "O56": [5.79, 5.1, 4.61], "O57": [9.85, 1.99, 6.09], "O58": [2.15, 2.53, 8.98], "O59": [0.2, 1.68, 0.08], "O60": [10.86, 7.25, 10.48], "O61": [7.4, 2.97, 1.64], "O62": [6.3, 10.06, 5.16], "O63": [7.15, 8.34, 2.58], "O64": [0.75, 5.83, 7.62], "O65": [4.14, 1.62, 8.04], "O66": [10.81, 4.8, 5.43], "O67": [3.81, -0.05, 5.98], "O68": [7.86, 2.95, 8.66], "O69": [4.33, 9.07, 1.82], "O70": [6.73, 4.84, -0.43], "Sn71": [3.39, 7.47, 2.79], "Sn72": [6.72, -0.47, 10.16], "Sn73": [9.26, 6.26, 5.73], "Sn74": [3.28, 1.38, 4.55], "Sn75": [2.43, 4.4, 2.45], "Sn76": [11.27, 3.11, 10.31], "Sn77": [6.7, 6.65, 3.78], "Sn78": [5.98, 9.79, 3.19], "Sn79": [-0.05, 9.17, 6.4], "Sn80": [3.5, 9.87, 0.16], "Sn81": [9.11, 4.2, 2.53], "Sn82": [7.84, 2.51, 10.61], "Sn83": [1.68, 6.39, 9.24], "Sn84": [7.34, 6.72, 0.41], "Sn85": [6.68, 3.61, 5.5], "Sn86": [8.7, 9.86, 1.45], "Sn87": [0.61, 3.25, 6.6], "Sn88": [1.08, 1.45, 1.98], "Sn89": [4.81, 7.34, 8.83], "Sn90": [10.78, 6.82, 1.3], "Sn91": [2.24, 0.61, 7.71], "Sn92": [4.94, 5.12, 0.56], "Sn93": [7.27, 4.88, 8.37], "Sn94": [0.85, 9.46, 3.05], "Sn95": [3.68, 8.76, 5.74], "Sn96": [0.62, 10.27, 9.58], "Sn97": [3.81, 3.76, 8.0], "Sn98": [8.89, 1.33, 7.81], "Sn99": [5.7, 1.81, 1.82], "Sn100": [1.74, 5.98, 5.78], "Sn101": [5.56, 0.88, 6.69], "Sn102": [9.27, 7.87, 9.33], "Sn103": [7.16, 8.94, 6.75], "Sn104": [9.19, 1.29, 4.32], "As105": [3.55, 2.18, -0.57]}}, "gap_in_hse06_ev": 2.18, "gap_in_r2scan_ev": 1.09, "levels": [{"charges": "+1/0", "above_valence_edge_in_hse06_ev": 3.38, "below_conduction_edge_in_hse06_ev": -1.21, "above_valence_edge_in_r2scan_ev": 2.29, "notes_on_hse06": ["Here it lies above the conduction edge, so charge 0 is at best metastable."]}, {"charges": "0/−1", "above_valence_edge_in_hse06_ev": 2.29, "below_conduction_edge_in_hse06_ev": -0.12, "above_valence_edge_in_r2scan_ev": 1.44, "notes_on_hse06": ["Here it lies above the conduction edge, so charge −1 is at best metastable."]}, {"charges": "+1/−1", "above_valence_edge_in_hse06_ev": 2.84, "below_conduction_edge_in_hse06_ev": -0.66, "above_valence_edge_in_r2scan_ev": 1.87, "notes_on_hse06": ["Here it lies above the conduction edge, so charge −1 is at best metastable."]}], "vertical_levels": [{"from_charge": "0", "to_charge": "+1", "above_valence_edge_in_hse06_ev": 0.83, "below_conduction_edge_in_hse06_ev": 1.35}, {"from_charge": "−1", "to_charge": "0", "above_valence_edge_in_hse06_ev": 0.91, "below_conduction_edge_in_hse06_ev": 1.27}], "u_by_charge_in_hse06_ev": {"0": -1.09}, "states_in_hse06": [{"charge": "+1", "unpaired_electrons": 0, "lowest_of_the_charges_tried_at_fermi_levels": "throughout the gap", "formation_energy_in_r2scan_ev": -0.31, "correction_included_in_hse06_ev": -0.01, "bonds_of_the_added_As": "O at 1.66, O at 1.66, O at 1.67, O at 1.70 Å", "unpaired_electrons_tried_in_either_method": [0], "starts": {"HSE06": 1, "r²SCAN": 9}, "largest_force_ev_per_angstrom": 0.01, "relaxed_positions_of_atoms_that_moved_over_0.15_angstrom": {"O1": [8.37, 5.96, 9.62], "O2": [9.58, 9.65, 10.39], "O3": [2.04, 9.75, 6.49], "O4": [3.62, 5.13, 9.28], "O6": [7.1, 0.24, 1.19], "O7": [3.46, 1.1, 0.95], "O9": [3.99, 3.1, 10.77], "O11": [1.96, 1.61, 6.19], "O14": [2.02, 0.39, 3.35], "O16": [8.83, 7.42, 7.29], "O19": [6.07, 6.42, 7.82], "O20": [7.33, 1.78, 6.56], "O21": [7.56, 7.44, 5.2], "O22": [5.5, 6.73, 10.62], "O25": [8.45, 5.39, 3.91], "O26": [0.14, 7.43, 5.43], "O27": [2.47, 2.91, 3.74], "O29": [7.72, 2.57, 4.15], "O30": [2.56, 10.4, 9.09], "O32": [5.16, 9.43, 9.93], "O34": [3.15, 7.73, 9.71], "O36": [3.08, 7.12, 6.71], "O38": [5.12, 2.85, 2.12], "O39": [1.69, 3.27, 1.23], "O40": [3.34, 5.76, 1.66], "O41": [6.01, 5.87, 1.83], "O42": [7.38, 8.69, 8.8], "O43": [5.01, 2.2, 5.35], "O45": [5.63, 3.82, 7.48], "O46": [1.49, 10.3, 0.5], "O47": [0.19, 8.62, 8.24], "O48": [0.3, 5.32, 2.5], "O49": [5.12, 0.49, 3.33], "O50": [10.57, 10.36, 4.55], "O51": [9.68, 3.36, 11.28], "O52": [2.53, 5.95, 4.08], "O56": [5.72, 4.95, 4.59], "O59": [0.35, 1.63, -0.01], "O61": [7.71, 3.06, 1.67], "O62": [6.55, 9.99, 5.09], "O63": [7.0, 8.19, 2.56], "O64": [0.82, 5.79, 7.8], "O65": [4.18, 1.47, 7.88], "O66": [10.79, 4.82, 5.58], "O67": [4.02, -0.24, 5.67], "O68": [7.96, 3.1, 8.73], "O69": [4.16, 9.02, 1.75], "O70": [6.46, 4.86, -0.5], "Sn75": [2.12, 4.51, 2.74], "Sn76": [11.43, 3.08, 10.34], "Sn77": [6.62, 6.44, 3.71], "Sn78": [5.77, 9.54, 3.26], "Sn79": [0.05, 9.34, 6.32], "Sn80": [3.38, 9.94, 0.02], "Sn81": [9.26, 4.25, 2.42], "Sn82": [7.88, 2.67, 10.63], "Sn83": [1.8, 6.29, 9.36], "Sn84": [7.24, 6.79, 0.51], "Sn85": [6.61, 3.54, 5.62], "Sn89": [5.05, 7.69, 8.83], "Sn90": [10.67, 6.9, 1.24], "Sn91": [2.3, 0.63, 7.97], "Sn92": [4.62, 5.5, 0.16], "Sn94": [0.91, 9.54, 2.85], "Sn97": [3.77, 3.51, 8.03], "Sn99": [6.67, 1.62, 2.71], "Sn100": [1.66, 6.04, 5.95], "Sn101": [5.64, 0.7, 6.65], "Sn103": [7.28, 8.86, 6.69], "Sn104": [9.39, 1.18, 4.38], "As105": [4.53, 2.34, 0.64]}}, {"charge": "0", "unpaired_electrons": 1, "carriers": "on or beside the defect", "formation_energy_in_r2scan_ev": 1.98, "bonds_of_the_added_As": "O at 1.75, O at 1.78, O at 1.80, O at 1.90 Å", "atoms_with_most_spin": [{"atom": "As105", "spin": 0.38}, {"atom": "O7", "spin": 0.23, "from_the_added_atom_angstrom": 1.8, "bonds": "As at 1.80, Sn at 2.06, Sn at 2.46 Å"}, {"atom": "O9", "spin": 0.18, "from_the_added_atom_angstrom": 1.9, "bonds": "As at 1.90, Sn at 2.01, Sn at 2.09 Å"}], "unpaired_electrons_tried_in_either_method": [1], "starts": {"HSE06": 1, "r²SCAN": 19}, "largest_force_ev_per_angstrom": 0.034, "relaxed_positions_of_atoms_that_moved_over_0.15_angstrom": {"O3": [2.05, 9.8, 6.47], "O6": [7.18, 0.24, 1.17], "O7": [3.58, 1.03, 1.18], "O16": [8.96, 7.49, 7.27], "O20": [7.31, 1.79, 6.52], "O25": [8.53, 5.47, 3.9], "O29": [7.77, 2.62, 4.12], "O30": [2.64, 10.58, 9.08], "O31": [10.35, 0.26, 2.64], "O33": [8.0, 0.11, 3.52], "O36": [2.98, 7.16, 6.68], "O38": [4.63, 3.41, 1.49], "O39": [1.87, 3.26, 1.02], "O40": [3.34, 5.84, 1.57], "O43": [4.99, 2.24, 5.29], "O46": [1.57, 10.31, 0.45], "O47": [0.32, 8.61, 8.25], "O48": [0.39, 5.25, 2.4], "O49": [5.21, 0.59, 3.28], "O50": [10.6, 10.36, 4.58], "O58": [2.08, 2.67, 8.72], "O59": [0.38, 1.63, 0.01], "O61": [7.56, 3.13, 1.68], "O62": [6.54, 9.99, 5.11], "O64": [0.76, 5.66, 7.69], "O65": [4.14, 1.55, 7.78], "O67": [4.05, -0.25, 5.56], "Sn75": [2.23, 4.48, 2.59], "Sn78": [5.74, 9.59, 3.28], "Sn79": [0.04, 9.32, 6.34], "Sn81": [9.26, 4.27, 2.42], "Sn86": [8.82, 9.93, 1.34], "Sn87": [0.7, 3.27, 6.75], "Sn88": [1.26, 1.45, 1.87], "Sn91": [2.28, 0.7, 7.92], "Sn94": [0.93, 9.52, 2.9], "Sn99": [6.79, 1.58, 2.68], "Sn101": [5.62, 0.74, 6.61], "Sn104": [9.5, 1.23, 4.36], "As105": [4.17, 2.38, 0.16]}}, {"charge": "−1", "unpaired_electrons": 0, "carriers": "on or beside the defect", "formation_energy_in_r2scan_ev": 3.42, "correction_included_in_hse06_ev": 0.2, "bonds_of_the_added_As": "O at 1.82, O at 1.84, O at 1.88, O at 2.07 Å", "unpaired_electrons_tried_in_either_method": [0, 2], "starts": {"HSE06": 1, "r²SCAN": 32}, "largest_force_ev_per_angstrom": 0.014, "relaxed_positions_of_atoms_that_moved_over_0.15_angstrom": {"O3": [2.01, 9.75, 6.51], "O5": [5.98, 1.45, 10.49], "O6": [7.11, 0.29, 1.2], "O7": [4.32, 0.77, 1.19], "O14": [1.98, 0.41, 3.38], "O15": [10.17, 2.68, 3.14], "O16": [8.92, 7.47, 7.26], "O21": [7.57, 7.44, 5.25], "O25": [8.46, 5.39, 3.9], "O26": [0.15, 7.42, 5.37], "O27": [2.41, 2.91, 3.76], "O29": [7.44, 2.41, 3.99], "O30": [2.63, 10.54, 9.1], "O33": [7.84, -0.23, 3.58], "O36": [3.0, 7.16, 6.66], "O38": [4.81, 3.17, 1.52], "O39": [1.81, 3.21, 1.19], "O40": [3.43, 5.75, 1.72], "O41": [6.26, 5.75, 1.92], "O47": [0.26, 8.63, 8.27], "O48": [0.35, 5.26, 2.42], "O49": [5.14, 0.59, 3.56], "O50": [10.53, 10.33, 4.57], "O52": [2.52, 5.95, 4.07], "O56": [5.71, 4.94, 4.55], "O58": [2.12, 2.6, 8.83], "O61": [7.6, 3.11, 1.61], "O62": [6.45, 9.94, 5.19], "O63": [7.0, 8.12, 2.56], "O67": [3.95, -0.17, 5.8], "Sn75": [2.18, 4.5, 2.71], "Sn77": [6.64, 6.47, 3.77], "Sn78": [5.96, 9.61, 3.27], "Sn79": [0.02, 9.31, 6.33], "Sn81": [9.2, 4.29, 2.35], "Sn85": [6.57, 3.51, 5.58], "Sn91": [2.31, 0.67, 7.93], "Sn94": [0.91, 9.55, 2.92], "Sn99": [6.24, 1.77, 2.35], "Sn100": [1.65, 6.0, 5.93], "As105": [4.14, 2.19, 0.05]}}]}